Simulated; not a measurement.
{"formula": "SrIr2GeSi", "space_group": "P4/nmm", "property": "optical response and colour of a metal", "method": {"name": "r²SCAN", "program": "dft", "known_error": "In our tests on 21 metals, its reflectance near 633 nm missed the measured one by 4 percentage points in the median, but by 19 to 28 in copper, TiN and AuAl₂, and in an earlier test by 38 in VN."}, "notes": ["The spectrum is that of independent particles, without local fields or spin–orbit coupling. The free electrons' damping isn't calculated, but taken as 0.1 eV. The transitions between bands are smeared by 0.1 eV, and their lifetimes, which would smooth peaks and dips, are left out.", "A reflectance is a flat surface's at normal incidence, and the colour is that of its mirror reflection in daylight. They and ε are means over polarisations. The film is free-standing and has that mean ε, and the sunlight is AM1.5G. The sphere is far smaller than the wavelength, and a value for a range is a mean over photon energy.", "The lowest plasmon is taken as the first energy at which ε₁ rises through zero with an ε₂ under 2, or under 5 if that zero is sharp. The strongest peak of energy loss can lie far higher. Over 8 eV ε₁ often grazes zero, so the plasmon can be many eV wide, and another zero could have counted. Its energy hasn't been tested against measurement."], "values": {"unscreened_plasma_energy_of_free_electrons_eV": 3.89, "least_unscreened_plasma_energy_over_polarisations_eV": 1.84, "polarisation_of_plasmon_and_onset": "across c", "lowest_plasmon_eV": 17.08, "interband_onset_eV": null, "reflectance_percent": {"450 nm": 48, "550 nm": 50, "633 nm": 60, "650 nm": 61}, "permittivity_at_633_nm": {"ε1": -6.4, "ε2": 14}, "interband_ε2": {"0.5 eV": 48, "0.75 eV": 41, "1 eV": 37, "1.25 eV": 30, "1.5 eV": 28, "2 eV": 13, "3 eV": 9.9, "5 eV": 5.4}, "plasmonic_quality_−ε1/ε2_at_633_nm": 0.44, "colour_CIELAB": {"L*": 77, "a*": 6, "b*": 4, "C*": 7}, "sunlight_absorbed_by_an_opaque_piece_percent": 42, "daylight_through_a_10_nm_film_percent": 33, "width_of_hyperbolic_range_eV": 0.0, "absorption_of_a_small_sphere_in_water_um2_per_um3": {"400 to 700 nm": 21, "700 to 1350 nm": 5.4}, "mean_interband_ε2_from_800_to_2500_nm": 37}, "structure": {"origin_choice": 2, "cell": {"a": 4.247, "c": 10.03}, "sites": [["Sr", "2c", 0.25, 0.25, 0.2503], ["Ir", "2a", 0.75, 0.25, 0], ["Ir", "2c", 0.25, 0.25, 0.6334], ["Ge", "2b", 0.75, 0.25, 0.5], ["Si", "2c", 0.25, 0.25, 0.8783]], "relaxed_in": "r²SCAN", "starting_structure": "a calculated one from the Open Quantum Materials Database"}, "ground_state": {"method": "r²SCAN", "program": "dft", "energy_above_hull_meV_per_atom": 64, "magnetic_order": "none"}, "notes_on_the_results": {"notes": ["The free electrons' plasma energy is 3.89 eV (4.6 across c and 1.8 along c). The plasmon is given for light polarised across c, where the crystal conducts best. That polarisation's ε₁ first rises through zero at 2.12 eV, but with an ε₂ of 15 that is too damped to count as a plasmon. The lowest zero that is sharp, or has little loss, is the plasmon at 17.08 eV.", "Up to 8 eV, the mean ε₂ of the transitions between bands has a local peak of 7.6 at 7.0 eV. For light polarised across c, the ε₂ of the transitions between bands is already over 1 at 0.3 eV, the lowest energy that is looked at, so no onset is given. A clear window, in which it stays under 1 just above the plasmon, is looked for only where the plasmon lies under 5 eV.", "At 633 nm, by axis, ε is −1.6 + 15i across c and −16 + 12i along c. Depending on the polarisation, it reflects 52% across c and 76% along c, a contrast of 24 points.", "Between 0.5 and 5 eV, a small sphere of it in water absorbs with its most prominent peak at 4.40 eV, where its cross-section for each volume is 59 μm² per μm³ and ε is −0.83 + 6.3i for the polarisation that absorbs most. The sphere's plasmon needs ε₁ near −3.5 and a small ε₂.", "From 0.3 eV, the lowest energy that is looked at, to 1.33 eV, ε₁ is negative for one polarisation and positive for another, and that is the widest of several such stretches. But to count as hyperbolic it has to be larger in size than ε₂ in both, and no such range is 0.05 eV wide. Within that stretch it comes nearest at 0.44 eV, where ε is −61 + 63i across c and 42 + 56i along c.", "The remaining notes are on the crystal's structure and ground state.", "The crystal lies 64 meV per atom above another structure of this formula, one from OQMD in space group I4mm."]}, "run_times": {"this_property": ["r²SCAN single point with independent-particle optics (10 atoms, 294 k-points, 147-point k-mesh for the optics, 150 bands, k·p interpolation between the k-points): 71 s on 4 vCPUs (AMD EPYC)."]}}